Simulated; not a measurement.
{"formula": "FeNi9Cu2", "space_group": "P4/mmm", "property": "electric field gradients and quadrupole couplings", "method": {"name": "r²SCAN", "program": "our DFT code", "known_error": "In our tests on 74 crystals, none a known magnet or with a U, 83 quadrupole couplings lay typically 10% from the measured ones, but small ones can be far off, and in four salts with nearly degenerate d orbitals Fe's Mössbauer splittings were mostly 1.6 to 3 times too large."}, "notes": ["The gradients are for atoms at rest. Vzz is the tensor's principal value of largest size. A coupling is the size of eQVzz/h, for the isotope's tabulated quadrupole moment Q (Stone, IAEA, INDC(NDS)-0833, 2021). A site's number counts its element's sites in the structure's order.", "The gradient at Ni1, Ni2, Ni3 and Ni4 is less sure than the known error says. In our repeats of gradients over 0.3 × 10²¹ V/m² that passed our other checks, our DFT code's and VASP's sizes differed by over a quarter at 17 of 48 sites of Ni and 12 of 44 of Ir, against 4% of all others.", "The gradients are those of the magnetic state, whose order, uneven filling of the orbitals or slight distortion can give a site a gradient or an asymmetry that the structure's symmetry forbids. Where it makes a site's atoms differ, the largest is given. An NQR line leaves out the hyperfine field of that order, which would split it.", "The remaining notes are on the crystal's structure and ground state.", "r²SCAN puts the magnetic metals Cr, Fe and Co too low in energy beside many of their compounds, so one that has been made can seem unstable, most of all where that element is among its competing phases.", "r²SCAN can give a metal moments that are too large, or that the real one lacks, and can choose the wrong order."], "caution": "Some of these results are doubtful; see the notes after them.", "values": {"sites": {"Fe": {"Vzz_1e21_V_per_m2": -0.45, "asymmetry": 0.0}, "Ni1": {"Vzz_1e21_V_per_m2": 0.47, "asymmetry": 0.0, "isotope": "61Ni", "quadrupole_coupling_size_MHz": 1.84, "highest_NQR_line_MHz": 0.92}, "Ni2": {"Vzz_1e21_V_per_m2": 1.2, "asymmetry": 0.32, "isotope": "61Ni", "quadrupole_coupling_size_MHz": 4.72, "highest_NQR_line_MHz": 2.4}, "Ni3": {"Vzz_1e21_V_per_m2": 1.84, "asymmetry": 0.0, "isotope": "61Ni", "quadrupole_coupling_size_MHz": 7.21, "highest_NQR_line_MHz": 3.61}, "Ni4": {"Vzz_1e21_V_per_m2": 1.1, "asymmetry": 0.06, "isotope": "61Ni", "quadrupole_coupling_size_MHz": 4.29, "highest_NQR_line_MHz": 2.15}, "Cu": {"Vzz_1e21_V_per_m2": 0.27, "asymmetry": 0.0, "Vzz_axis": "along c", "isotope": "63Cu", "quadrupole_coupling_size_MHz": 1.42, "highest_NQR_line_MHz": 0.712}}}, "structure": {"cell": {"a": 3.506, "c": 10.489}, "sites": [["Fe", "1a", 0, 0, 0], ["Ni", "1c", 0.5, 0.5, 0], ["Ni", "2e", 0, 0.5, 0.5], ["Ni", "2h", 0.5, 0.5, 0.333], ["Ni", "4i", 0, 0.5, 0.1658], ["Cu", "2g", 0, 0, 0.3342]], "relaxed_in": "r²SCAN", "starting_structure": "a calculated one from the Alexandria database"}, "ground_state": {"method": "r²SCAN", "program": "our DFT code", "energy_above_hull_meV_per_atom": 36, "magnetic_order": "ferromagnetic"}, "notes_on_the_results": {"notes": ["At Cu, a coarser mesh of k-points changes the gradient by 19%.", "By Löwdin's projections, Cu's d orbitals hold 9.74 electrons, and dxy + dx²−y² − (dxz + dyz)/2 − dz² is 0.00, with z along the axis of Vzz. These counts move charge from anions to cations, so they compare only between sites with like neighbours, and to about 0.03 electron. A positive imbalance makes Vzz more positive, but uneven p orbitals, which aren't counted, often outweigh it.", "At Fe, Ni1, Ni2, Ni3 and Ni4, a coarser mesh of k-points may change the gradient by up to a quarter, or by 0.04 × 10²¹ V/m² where it is small."]}, "run_times": {"this_property": ["Our DFT code, r²SCAN single point with electric field gradients, 2 runs (12 atoms, spin-polarised): 42 s (726 k-points) and 77 s (1,452 k-points) on 16 vCPUs (AMD EPYC).", "Our DFT code, r²SCAN single point (12 atoms, 726 k-points, spin-polarised): 45 s on 16 vCPUs (AMD EPYC).", "Together these used 44 vCPU-minutes."]}}